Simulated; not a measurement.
{"formula": "BaSr2CaGa", "space_group": "P4/mmm", "property": "orbital make-up of the electronic states", "method": {"name": "r²SCAN, with Löwdin's projections of the states", "program": "our DFT code", "known_error": "In our tests on 61 crystals, our DFT code and VASP agreed within 0.05 eV on a centre and 1 point on a share nine times in ten, but another choice of orbitals often changes a share by 10 to 60% of itself, and typically moves a centre by 0.1 eV, or by 0.3 for an early metal's d and 0.7 for a metal's p."}, "notes": ["Our DFT code projects the states on free atoms' orbitals, made orthogonal by Löwdin's method, and our own script averages over energy, so counts and shares are approximate."], "caution": "Some of these results are doubtful; see the notes after them.", "structure": {"cell": {"a": 6.344, "c": 6.046}, "sites": [["Ba", "1a", 0, 0, 0], ["Sr", "2e", 0, 0.5, 0.5], ["Ca", "1c", 0.5, 0.5, 0], ["Ga", "1d", 0.5, 0.5, 0.5]], "relaxed_in": "r²SCAN", "starting_structure": "a calculated one from the Alexandria database"}, "values": {"filled_shells": null, "shares_at_the_fermi_level_percent": null}, "ground_state": {"method": "r²SCAN", "program": "our DFT code", "energy_above_hull_meV_per_atom": 97, "magnetic_order": "ferromagnetic", "kind_of_order_is_decided_in_this_method": false}, "notes_on_the_results": {"notes": ["A run for this analysis departs from the ground state's: a moment differs by 1.05 μB. So one of the two isn't converged, or they are in different states. For that reason its figures, which follow, don't count as the crystal's values. Filled states per atom, of the shells that this analysis covers, with their centre, and in brackets their mean energies around the 10% and the 90% mark: Ba 5p, 6.0 electrons at −14.99 eV (−15.02 to −14.96); Ga 4s, 1.7 electrons at −5.78 eV (−6.16 to −3.02); Ga 4p, 3.6 electrons at −1.03 eV (−2.04 to −0.22). Energies are from the Fermi level, and states are counted down to −17 eV. A shell may have gaps between its marks, and a little weight in a distant band can pull either one far out.", "A run for this analysis departs from the ground state's: a moment differs by 1.05 μB. So one of the two isn't converged, or they are in different states. For that reason its figures, which follow, don't count as the crystal's values. States at the Fermi level, per eV and per atom of each element: Ba 5d 1.318, Sr 4d 0.547, Ca 3d 0.396, Ga 4s 0.018 and Ga 4p 0.562. So the states there are 33% Ba 5d, 28% Sr 4d, 10% Ca 3d, 14% Ga 4p and 14% in other orbitals. The d shells of Ba, Sr and Ca are wide enough to take in part of their neighbours' states, so their shares can be too high. All the states, of both spins, per eV and atom: 0.791 at the Fermi level. Below it they average 1.134 over 0.3 eV and 0.811 over 1.5 eV, and above it 1.291 and 1.407. Within 1.5 eV of the Fermi level, and averaged over about 0.1 eV, that density is highest (1.99) at +1.00 eV, and stays above half of that from +0.63 to +1.48 eV. It is lowest (0.53) at +0.50 eV.", "The remaining notes are on the crystal's structure and ground state.", "The magnetic order is undecided, since a rougher run with opposed spins, which are slight within the atomic spheres, ended near or below parallel spins and wasn't followed up. DFT often gives a metal weak moments that the real one lacks, so this one's may not be real."]}, "run_times": {"this_property": ["Our DFT code, r²SCAN single point with density of states, 8 runs (5 atoms, 11×11×11 k-mesh for the density of states, spin-polarised): from 42 s (6×6×6 k-mesh) to 76 s (9×9×9 k-mesh) on 16 vCPUs (Intel Xeon), summing to 8.6 min.", "Of these, the runs added for the analysis of the shells (methods run: r²SCAN) used 67 vCPU-minutes.", "Of these, the runs added for the analysis of the Fermi level (methods run: r²SCAN) used 71 vCPU-minutes.", "A calculation may also rest on runs that weren't added for it."]}}